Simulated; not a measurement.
{"formula": "TlBr", "space_group": "Pm-3m", "property": "a structure, formation energy and energy above competing phases from up to four learned potentials", "method": {"name": "a look by learned potentials, starting from the crystal as relaxed in r²SCAN+rVV10", "program": "UPET 0.3.1; MACE 0.3.16; ASE 3.30", "run_in": "the learned potential PET-MAD", "as_run": ["Learned potentials relaxed the crystal again, with its symmetry kept, so the structure and all values here come from their relaxations and not from DFT's. They give no moments and no gap. This is PET-MAD's structure."], "in_general": "Up to four learned potentials, and not DFT, relax the crystal, its elements and its likeliest competing phases: PET-MAD 1.6 and PET-OMATPES, which learned r²SCAN, and PET-OMat and MACE-MPA-0, which learned PBE. The first that suits it gives the values. None has dispersion or tells magnetic orders apart. For nine in ten dense, nonmagnetic crystals, volume was within 1% of r²SCAN's, and energy above competing phases within 25 meV per atom. ASE relaxes each structure, and our own scripts compare their energies. A gas is taken as a solid, with a fixed correction to r²SCAN's gas in the potentials that learned that functional."}, "notes": ["potential | learned from | space group | volume (Å³ per atom) | formation energy (eV per atom) | height above the lowest mixture (meV per atom) | height above the formula's lowest other listed structure (meV per atom)", "Fixed settings of the potentials' relaxations of a crystal and its competing phases, unless a run says otherwise: BFGS moves the atoms and the cell together, in steps of up to 0.15 Å, until the forces are under 0.003 eV/Å or ten energies in a row lie within 0.04 meV per atom. It stops after 300 steps, or fewer in a cell of over 20 atoms, and has then settled only if its energy moved by under 2 meV per atom in the last fifth of those steps."], "structure": {"cell": {"a": 3.946}, "sites": [["Tl", "1a", 0, 0, 0], ["Br", "1b", 0.5, 0.5, 0.5]], "relaxed_in": "r²SCAN+rVV10", "starting_structure": "a measured one from the Crystallography Open Database"}, "values": {"volume_in_a_learned_potential_at_its_own_relaxed_structure_in_Å³_per_atom": 32.2, "formation_energy_in_a_learned_potential_at_its_own_relaxed_structures_in_eV_per_atom": -0.989, "energy_above_competing_phases_in_a_learned_potential_at_its_own_relaxed_structures_in_meV_per_atom": -176}, "notes_on_the_results": {"notes": ["Learned potentials relaxed the crystal again, with its symmetry kept, so the structure and all values here come from their relaxations and not from DFT's. They give no moments and no gap. This is PET-MAD's structure.", "Relaxed TlBr: space group Pm-3m, 2 atoms in the primitive cell, 32.20 Å³ per atom, 7.33 g/cm³", "{\"group\": \"Pm-3m\", \"cell\": {\"a\": 4.008}, \"sites\": [[\"Tl\", \"1a\", 0, 0, 0], [\"Br\", \"1b\", 0.5, 0.5, 0.5]]}", "Neighbours: Tl has 8 Br at 3.47 Å [TlBr₈ cube]. Br has 8 Tl at 3.47 Å.", "PET-MAD | r²SCAN | Pm-3m | 32.20 | −0.989 | −176 | 3", "PET-OMATPES | r²SCAN | Pm-3m | 31.94 | −0.979 | −154 | 10", "PET-OMat | PBE | Pm-3m | 33.24 | −0.850 | −118 | 47", "MACE-MPA-0 | PBE | Pm-3m | 34.00 | −0.847 | −125 | 39", "Each potential's energies are on its own scale. It relaxed the elements too, and the listed phases that were likeliest to compete: one compound of another formula and 2 other structures of this formula. In PET-MAD the energy above these competing phases is −176 meV per atom, which is the height above the mixture. The crystal lies within 5 meV per atom of the lowest other listed structure in that potential, which counts as a tie.", "In each potential, the lowest mixture is 92% Tl₅Br₆ (from Alexandria, space group C2/m) and 8% elemental Tl (space group P6_3/mmc), by atoms. In PET-MAD and PET-OMATPES, the formula's lowest other listed structure is TlBr (from the Materials Project, space group Cmcm). In PET-OMat and MACE-MPA-0, it is TlBr (from the Materials Project, space group Fm-3m).", "Relaxing the crystal took 3 steps in PET-MAD, 2 steps in PET-OMATPES (from PET-MAD's result), 3 steps in PET-OMat and 3 steps in MACE-MPA-0."]}, "run_times": {"this_calculation": ["The learned potentials MACE-MPA-0, PET-MAD, PET-OMat and PET-OMATPES, relaxation in each, 8 runs: from 17 s (2 atoms) to 33 s (11 atoms) on 4 vCPUs, summing to 3.3 min."]}}